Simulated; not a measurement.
{"formula": "C3H2AgN3O2", "space_group": "P2_1/c", "property": "band gap under pressure", "method": {"name": "r²SCAN+rVV10, from cells of slightly less and more volume with the shape and atoms relaxed, at 0 K", "program": "dft", "known_error": "In our tests of r²SCAN on nine mostly stiff crystals without moments, the gap's dE/d ln V was on average 1.0 eV from the measured one and its dE/dP 7 meV per GPa, though a soft crystal's error per GPa can be many times that."}, "notes": ["Its molecules, chains or layers are only weakly bound to one another, so the modulus, and any slope per GPa, is rough.", "The remaining notes are on the crystal's structure and ground state.", "r²SCAN+rVV10 puts Cu's and Ag's filled d levels too high, so such a compound's gap is typically 0.6 to 1.1 eV too narrow, and can close."], "structure": {"cell": {"a": 11.716, "b": 6.767, "c": 6.141, "beta": 95.77}, "sites": [["Ag", "4e", 0.0307, 0.2347, 0.401], ["C", "4e", 0.2172, 0.5677, 0.6811], ["C", "4e", 0.2402, 0.7172, 0.1876], ["C", "4e", 0.3521, 0.6375, 0.2141], ["O", "4e", 0.1155, 0.5085, 0.6539], ["O", "4e", 0.1661, 0.0889, 0.6735], ["N", "4e", 0.1497, 0.5997, 0.1676], ["N", "4e", 0.3054, 0.0557, 0.2049], ["N", "4e", 0.4423, 0.5659, 0.2356], ["H", "4e", 0.2875, 0.203, 0.1998], ["H", "4e", 0.3892, 0.0135, 0.2257]], "relaxed_in": "r²SCAN+rVV10", "starting_structure": "a measured one from the Crystallography Open Database"}, "values": {"gap_slope_with_pressure_meV_per_GPa": -73.8, "gap_slope_with_log_volume_eV": 2.04, "least_direct_gap_slope_with_log_volume_eV": 2.23, "hydrostatic_bulk_modulus_GPa": 27.7}, "ground_state": {"method": "r²SCAN+rVV10", "program": "dft", "energy_above_hull_meV_per_atom": 408, "band_gap_eV": 1.52, "magnetic_order": "none"}, "notes_on_the_results": {"notes": ["With 2% less and more volume (steps of 0.02 in ln V), and the shape and atoms relaxed, the pressure changes by +0.59 and −0.51 GPa, which is a bulk modulus of 27.7 GPa. Each 1% of volume changes a by 0.13%, b by 0.20% and c by 0.69%, and the angles too.", "The r²SCAN+rVV10 gap changes by −41 meV when squeezed and by +41 meV when stretched, so dE/d ln V is 2.04 eV and dE/dP is −73.8 meV per GPa.", "The least direct gap changes by −45 meV when squeezed and by +44 meV when stretched, so its dE/d ln V is 2.23 eV and its dE/dP is −80.5 meV per GPa."]}, "run_times": {"this_property": ["r²SCAN+rVV10 relaxation in a fixed cell, 9 runs (44 atoms, 90 k-points): from 19 s (1 step) to 2.4 min (9 steps) on 16 vCPUs, summing to 7.2 min.", "r²SCAN+rVV10 single point with band energies, 3 runs (44 atoms, 24 k-points, bands at 34 k-points): 13 to 18 s each on 16 vCPUs (AMD EPYC), summing to 45 s.", "Together these used 2.1 vCPU-hours."]}}